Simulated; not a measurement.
{"formula": "Cr5Ir", "space_group": "Cmmm", "property": "Bader charges", "method": {"name": "r²SCAN, with Bader's analysis of the density", "program": "our DFT code", "known_error": "In our tests on over 100 crystals, our DFT code's and VASP's mean charges of an element differed by 0.01 e in the median, and by about 0.3 e at most, in perchlorates, where our DFT code's match a calculation with all the electrons."}, "notes": ["Sites are numbered by element in the order of the structure's list, and are given only where an element's atoms differ by 0.05 e or more.", "A Bader charge is not an oxidation state: in a salt it's usually smaller, and in an alloy it also counts how the atoms share the space.", "Our own script averages the atoms' charges, and gives any maximum of the density on a bond between two like atoms of a non-metal or metalloid to those atoms.", "Electrons between the atoms, as in an electride, count as an atom's unless the density has a maximum there.", "The values leave out spin–orbit coupling.", "The remaining notes are on the crystal's structure and ground state.", "r²SCAN puts the magnetic metals Cr, Fe and Co too low in energy beside many of their compounds, so one that has been made can seem unstable, most of all where that element is among its competing phases.", "r²SCAN can give a metal moments that are too large, or that the real one lacks, and can choose the wrong order.", "r²SCAN's large moments on Cr made several metals' volumes over 5% too large in our tests."], "structure": {"cell": {"a": 4.249, "b": 12.669, "c": 2.98}, "sites": [["Cr", "2a", 0, 0, 0], ["Cr", "4i", 0, 0.329, 0], ["Cr", "4j", 0, 0.1642, 0.5], ["Ir", "2c", 0.5, 0, 0.5]], "relaxed_in": "r²SCAN", "starting_structure": "a calculated one from the Alexandria database"}, "values": {"mean_charges_e": {"Cr": 0.32, "Ir": -1.58}, "charges_of_unlike_sites_e": {"Cr1": 0.63, "Cr2": 0.34, "Cr3": 0.14}, "mean_basin_volumes_Å3": {"Cr": 12.0, "Ir": 20.2}}, "ground_state": {"method": "r²SCAN", "program": "our DFT code", "energy_above_hull_meV_per_atom": 60, "magnetic_order": "ferrimagnetic"}, "run_times": {"this_property": ["Our DFT code, r²SCAN single point with Bader charges (6 atoms, 1,080 k-points, spin-polarised): 2.1 min on 4 vCPUs (Intel Xeon)."]}}